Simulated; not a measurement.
{"property": "hyperfine couplings of a paramagnetic defect, as ESR and ENDOR would see them", "host": "wurtzite ZnO", "formula": "ZnO", "defect": "Cr on a site of Zn", "symbol": "Cr_Zn", "charge": 2, "spin_S": "1", "method": "Every coupling is calculated by DFT, and not measured, in the plane-wave PAW program VASP 6.6.1 (a patched build), with the tensors as in Szász, Hornos, Marsman and Gali (Phys. Rev. B 88, 075202). Each is under its method's name: the screened hybrid HSE06; DD-PBE0, an unscreened hybrid with a share of 1/ε∞ = 0.229 of exact exchange (with ε∞ from r²SCAN in our DFT code); the meta-GGA r²SCAN; or the GGA PBEsol. With less exact exchange a trapped carrier tends to spread further. The cell has 140 sites, on r²SCAN's lattice from our DFT code, with the Γ point alone, a cutoff of 400 eV and the PAW files Cr_pv, O and Zn_GW. The starting structure and the spin came from an earlier search over sites, shapes and spins, in r²SCAN and HSE06 in our DFT code. HSE06 relaxed it at that spin, aiming at forces under 0.05 eV/Å. Each method was then made self-consistent at that one structure and spin, from HSE06's orbitals. To show the one k-point's error, which is probably smaller in the hybrids, PBEsol was also run on a 2×2×2 Monkhorst–Pack mesh. The contact term includes VASP's perturbative term for the core's polarisation at Cr and O, which VASP finds with a GGA's potential in every method. It leaves out the frozen core's polarisation at Zn. No zero-field splitting is given, since this method can't give one for spins on heavier atoms or on separate anions. The calculation is scalar-relativistic, with no spin–orbit coupling, and so has no g shift and no orbital term. It has no vibrations either. Nuclear spins, moments and abundances are from EasySpin's table, after Stone (IAEA INDC(NDS)-0658 and 0650). For Zn the quadrupole moment is from Stone's later table (INDC(NDS)-0833).", "lab_check": "For transition-metal guests' own nuclei, the method missed its check against 28 measured couplings: HSE06's median error in a coupling's size was 39%, with 8 within 30%. DD-PBE0's was 39%, r²SCAN's 51% and PBEsol's 48%. Even the 16 d³ and d⁵ ions of V to Fe, which have little orbital moment, were all too small in size in HSE06, by 30 to 57%. The 5 d⁷ and d⁸ ions of Co, Ni and Cu, whose orbital term is left out, were all too large, by 15 to 216%. For nuclei other than transition-metal guests' own, the method passed its check against 73 measured couplings of 45 centres: HSE06's median error in a coupling's size was 7%, with 65 within 30%. DD-PBE0's was 7%, r²SCAN's 10% and PBEsol's 19%. HSE06's median error in 16 measured quadrupole couplings' sizes was 8%, and 58 of 71 centres had the point group of their source's model. Signs weren't checked, and many of the measured values were read from abstracts or from others' tables. Another 8 measured centres have no finished calculation.", "known_error": "In tests in HSE06 on a few centres, the largest coupling of the atom with the most spin changed by up to 7% in a cell twice as large (5 centres, in SiC, AlN, Si₃N₄ and HfO₂), by up to 3% with a higher cutoff and finer grids (9 centres), and by under 1% when relaxed further (10). In the first two of those tests, weaker couplings changed by up to 11% and 6%. All of those were at the Γ point. For five more centres in smaller cells of InGaZnO₄, In₂O₃ and ZnO, three of them at a mean-value point, the higher cutoff and finer grids changed none by over 4%. In narrower gaps the spin reaches further, and the errors are larger: for Se⁺ in Si, in PBEsol, 512 sites on a mesh changed the nearest Si's coupling by about 20%, and a weaker one by over a factor of two. Each PAW file was tested on a few small radicals or free ions, against all-electron X2C in PySCF in the same functional, with the coupling's operator by our own code. Each isotope below has VASP's error in a for the worst test with s-like spin, and for the worst with pure p or d spin, whose a comes from polarisation alone, where there was such a test. Those errors are percentages of the all-electron HSE06 value, and a positive one lies on the side away from zero. With p or d spin, much of r²SCAN's and PBEsol's difference from HSE06 in a is this error in the core's treatment, so b and the atoms' spins compare the functionals more fairly. The field gradients weren't tested in that way. Quadrupole couplings of B, Zn, Ga, Ge and In may be somewhat off. Searching 47 defects again, with three times the random moves, found a state that was over 0.1 eV lower at 5 of their 154 stable charges (3%), all in oxides.", "definitions": "Couplings are for H = S·A·I, with the state's whole spin S, and include the sign of the isotope's magnetic moment. The isotropic part a is the contact term. The axial part b is half of the dipolar principal value of largest size, so an axial tensor has a + 2b along its axis and a − b across it. At g = 2, 28.0 MHz splits a line by 1 mT. Vzz is the electric field gradient's principal value of largest size, and η is |Vxx − Vyy|/|Vzz|. In the methods other than HSE06, b and Vzz are from the principal values whose axes lie nearest to HSE06's. An atom's spin is the net spin, in electrons, of all the space that is nearer to it than to any other atom, so a vacancy's is shared among its neighbours. The parts by angular momentum are those within its PAW sphere, which misses much of a diffuse orbital and can take in some of a neighbour's. Places are in Å from the defect's middle. They and the axes are in the Cartesian frame of the primitive cell below. A small v is a vacancy.", "notes": ["For Cr in r²SCAN we replaced the core term by that atom's d spin times the ratio of the two in the other methods. ", "Spin lies in the d shell of Cr. Except in high-spin d⁵ and octahedral d³, the missing orbital term can change its couplings by up to a factor of three, or even their sign."], "structure_in_HSE06": {"in_words": "One Cr lies on a 4-fold site of Zn, with 4 O at 1.78 to 1.79 Å.", "atoms_as_element_x_y_z_spin": ["Cr 0.00 0.00 0.00 1.89", "O 1.47 -0.85 -0.55 0.02", "O 0.00 1.69 -0.55 0.02", "O -1.47 -0.85 -0.55 0.02", "O 0.00 0.00 1.79 0.02"]}, "spin_on_all_atoms_by_element": {"HSE06": {"Cr": 1.89, "O": 0.08, "Zn": 0.03}, "DD-PBE0": {"Cr": 1.88, "O": 0.09, "Zn": 0.04}, "r²SCAN": {"Cr": 1.85, "O": 0.11, "Zn": 0.04}, "PBEsol": {"Cr": 1.78, "O": 0.16, "Zn": 0.06}, "PBEsol on the mesh": {"Cr": 1.78, "O": 0.16, "Zn": 0.06}}, "isotopes": {"⁵³Cr": {"I": "3/2", "γ/2π_MHz/T": -2.411, "Q_barn": -0.15, "natural_abundance_percent": 9.501, "tests_on_radicals": {"with pure d spin": {"all_electron_a_in_HSE06_MHz": 62.9, "VASP's_error_percent": {"HSE06": 1, "r²SCAN": 27, "PBEsol": 7}}}}, "¹⁷O": {"I": "5/2", "γ/2π_MHz/T": -5.774, "Q_barn": -0.0256, "natural_abundance_percent": 0.038, "tests_on_radicals": {"with s-like spin": {"all_electron_a_in_HSE06_MHz": -275, "VASP's_error_percent": {"HSE06": 3, "r²SCAN": 15, "PBEsol": 6}}, "with pure p spin": {"all_electron_a_in_HSE06_MHz": -58.8, "VASP's_error_percent": {"HSE06": 5, "r²SCAN": 69, "PBEsol": 19}}, "VASP's_error_in_b_in_HSE06_percent": 2}}, "⁶⁷Zn": {"I": "5/2", "γ/2π_MHz/T": 2.669, "Q_barn": 0.122, "natural_abundance_percent": 4.1, "tests_on_radicals": {"with s-like spin": {"all_electron_a_in_HSE06_MHz": 577, "VASP's_error_percent": {"HSE06": -2, "r²SCAN": -1, "PBEsol": 0}}, "VASP's_error_in_b_in_HSE06_percent": 3}}}, "about_the_shells": "No symmetry was imposed on the runs. The approximate point group has those of the crystal's operations that keep the nearby atoms within 0.07 Å (0.2 Å in a flexible network, if its bonds match), and the main spins and their couplings within 15%, in HSE06 or on a mesh if one was run. Spins and tensors are averaged over it, since the supercell and its k-point often have less symmetry than the defect. Where they split like nuclei by more than that, the group found is too low. A shell is the nuclei of one element that lie about as far from the defect's middle and whose principal values match within about 5% of the largest, by symmetry or by chance. Its values are their mean, and its place, neighbours and axis are those of one of them. Only the defect's own atoms, those with the most spin and the most strongly coupled are given, and none that lies nearly as close to the defect's image in the next cell. The values are for one frozen structure, whose spin can be gathered on fewer atoms than ESR finds. A real centre that hops or tunnels between like distortions shows their average, and one on another of the host's sites may differ.", "approximate_point_group": "C3v", "shells": [{"nucleus": "⁵³Cr", "count": 1, "role": "the defect's own and the one with the most spin in HSE06", "place_Å": "0.00 0.00 0.00", "neighbours": "4 O at 1.78 to 1.79 Å", "spin_on_each_atom": {"HSE06": 1.889, "DD-PBE0": 1.878, "r²SCAN": 1.849, "PBEsol": 1.782, "PBEsol on the mesh": 1.78}, "spin_in_its_sphere_in_HSE06": {"s": 0.018, "p": 0.005, "d": 1.882}, "isotropic_a_MHz": {"HSE06": 22.9, "DD-PBE0": 23.0, "r²SCAN": 19.1, "PBEsol": 22.9, "PBEsol on the mesh": 22.8}, "core's_part_of_a_in_HSE06_MHz": 52.4, "axial_b_MHz": {"HSE06": -1.51, "DD-PBE0": -1.51, "r²SCAN": -1.4, "PBEsol": -1.49, "PBEsol on the mesh": -1.49}, "principal_values_in_HSE06_MHz": [24.4, 24.4, 19.9], "axis_of_b_in_HSE06": "0.00 0.00 1.00", "quadrupole_coupling_eQVzz/h_MHz": {"HSE06": -0.29, "DD-PBE0": -0.32, "r²SCAN": -0.82, "PBEsol": -0.58, "PBEsol on the mesh": -0.51}}, {"nucleus": "¹⁷O", "count": 1, "place_Å": "0.00 0.00 1.79", "from_the_nearest_atom_with_the_most_spin_Å": 1.79, "neighbours": "1 Cr at 1.79 Å and 3 Zn at 2.11 Å", "spin_on_each_atom": {"HSE06": 0.024, "DD-PBE0": 0.026, "r²SCAN": 0.033, "PBEsol": 0.042, "PBEsol on the mesh": 0.042}, "spin_in_its_sphere_in_HSE06": {"p": 0.007}, "isotropic_a_MHz": {"HSE06": 1.06, "DD-PBE0": 0.98, "r²SCAN": -1.85, "PBEsol": 1.01, "PBEsol on the mesh": 0.94}, "core's_part_of_a_in_HSE06_MHz": 0.93, "axial_b_MHz": {"HSE06": 4.49, "DD-PBE0": 4.41, "r²SCAN": 3.92, "PBEsol": 3.82, "PBEsol on the mesh": 3.83}, "principal_values_in_HSE06_MHz": [10.0, -3.43, -3.43], "axis_of_b_in_HSE06": "0.00 0.00 1.00", "quadrupole_coupling_eQVzz/h_MHz": {"HSE06": -2.4, "DD-PBE0": -2.35, "r²SCAN": -2.14, "PBEsol": -1.83, "PBEsol on the mesh": -1.8}, "η_in_HSE06": 0.0}, {"nucleus": "¹⁷O", "count": 3, "place_Å": "1.47 -0.85 -0.55", "from_the_nearest_atom_with_the_most_spin_Å": 1.78, "neighbours": "1 Cr at 1.78 Å and 3 Zn at 2.11 to 2.13 Å", "spin_on_each_atom": {"HSE06": 0.017, "DD-PBE0": 0.019, "r²SCAN": 0.025, "PBEsol": 0.034, "PBEsol on the mesh": 0.034}, "isotropic_a_MHz": {"HSE06": 1.14, "DD-PBE0": 1.05, "r²SCAN": -1.63, "PBEsol": 0.84, "PBEsol on the mesh": 0.82}, "core's_part_of_a_in_HSE06_MHz": 0.37, "axial_b_MHz": {"HSE06": 4.38, "DD-PBE0": 4.3, "r²SCAN": 3.91, "PBEsol": 3.56, "PBEsol on the mesh": 3.56}, "principal_values_in_HSE06_MHz": [9.9, -4.11, -2.37], "axis_of_b_in_HSE06": "0.82 -0.48 -0.31", "quadrupole_coupling_eQVzz/h_MHz": {"HSE06": -2.29, "DD-PBE0": -2.25, "r²SCAN": -2.03, "PBEsol": -1.71, "PBEsol on the mesh": -1.68}, "η_in_HSE06": 0.25}, {"nucleus": "⁶⁷Zn", "count": 9, "place_Å": "0.00 1.93 2.65", "from_the_nearest_atom_with_the_most_spin_Å": 3.27, "neighbours": "4 O at 1.94 to 2.11 Å", "spin_on_each_atom": {"HSE06": 0.003, "DD-PBE0": 0.003, "r²SCAN": 0.004, "PBEsol": 0.005, "PBEsol on the mesh": 0.005}, "spin_in_its_sphere_in_HSE06": {"s": 0.001, "p": 0.002}, "isotropic_a_MHz": {"HSE06": 2.31, "DD-PBE0": 2.38, "r²SCAN": 3.37, "PBEsol": 4.3, "PBEsol on the mesh": 4.31}, "axial_b_MHz": {"HSE06": 0.22, "DD-PBE0": 0.23, "r²SCAN": 0.23, "PBEsol": 0.27, "PBEsol on the mesh": 0.27}, "principal_values_in_HSE06_MHz": [2.75, 2.11, 2.06], "axis_of_b_in_HSE06": "0.00 0.81 0.59", "quadrupole_coupling_eQVzz/h_MHz": {"HSE06": 19.4, "DD-PBE0": 19.5, "r²SCAN": 19.1, "PBEsol": 19.0, "PBEsol on the mesh": 18.8}, "η_in_HSE06": 0.12}, {"nucleus": "⁶⁷Zn", "count": 3, "place_Å": "1.63 -0.94 -2.67", "from_the_nearest_atom_with_the_most_spin_Å": 3.27, "neighbours": "4 O at 1.93 to 2.13 Å", "spin_on_each_atom": {"HSE06": 0.003, "DD-PBE0": 0.003, "r²SCAN": 0.004, "PBEsol": 0.005, "PBEsol on the mesh": 0.005}, "spin_in_its_sphere_in_HSE06": {"s": 0.001, "p": 0.002}, "isotropic_a_MHz": {"HSE06": 1.9, "DD-PBE0": 1.96, "r²SCAN": 2.77, "PBEsol": 3.49, "PBEsol on the mesh": 3.44}, "axial_b_MHz": {"HSE06": 0.26, "DD-PBE0": 0.26, "r²SCAN": 0.28, "PBEsol": 0.32, "PBEsol on the mesh": 0.32}, "principal_values_in_HSE06_MHz": [2.42, 1.66, 1.64], "axis_of_b_in_HSE06": "-0.28 0.16 0.95", "quadrupole_coupling_eQVzz/h_MHz": {"HSE06": 22.5, "DD-PBE0": 22.5, "r²SCAN": 22.0, "PBEsol": 21.9, "PBEsol on the mesh": 21.7}, "η_in_HSE06": 0.12}, {"nucleus": "¹⁷O", "count": 6, "place_Å": "-1.61 2.79 1.99", "from_the_nearest_atom_with_the_most_spin_Å": 3.79, "neighbours": "4 Zn at 1.94 to 1.99 Å", "spin_on_each_atom": {"HSE06": 0.001, "DD-PBE0": 0.001, "r²SCAN": 0.001, "PBEsol": 0.002, "PBEsol on the mesh": 0.002}, "spin_in_its_sphere_in_HSE06": {"p": 0.001}, "isotropic_a_MHz": {"HSE06": -0.48, "DD-PBE0": -0.51, "r²SCAN": -0.72, "PBEsol": -1.02, "PBEsol on the mesh": -1.05}, "core's_part_of_a_in_HSE06_MHz": 0.04, "axial_b_MHz": {"HSE06": -0.21, "DD-PBE0": -0.21, "r²SCAN": -0.2, "PBEsol": -0.22, "PBEsol on the mesh": -0.23}, "principal_values_in_HSE06_MHz": [-0.9, -0.32, -0.24], "axis_of_b_in_HSE06": "-0.48 0.65 0.59", "quadrupole_coupling_eQVzz/h_MHz": {"HSE06": 0.32, "DD-PBE0": 0.32, "r²SCAN": 0.3, "PBEsol": 0.31, "PBEsol on the mesh": 0.28}, "η_in_HSE06": 0.59}, {"nucleus": "¹⁷O", "count": 3, "place_Å": "3.23 1.86 -0.62", "from_the_nearest_atom_with_the_most_spin_Å": 3.77, "neighbours": "4 Zn at 1.94 to 1.99 Å", "spin_on_each_atom": {"HSE06": 0.0, "DD-PBE0": 0.0, "r²SCAN": 0.0, "PBEsol": 0.001, "PBEsol on the mesh": 0.001}, "isotropic_a_MHz": {"HSE06": -0.3, "DD-PBE0": -0.31, "r²SCAN": -0.42, "PBEsol": -0.61, "PBEsol on the mesh": -0.64}, "core's_part_of_a_in_HSE06_MHz": 0.01, "axial_b_MHz": {"HSE06": -0.18, "DD-PBE0": -0.19, "r²SCAN": -0.17, "PBEsol": -0.18, "PBEsol on the mesh": -0.18}, "principal_values_in_HSE06_MHz": [-0.67, -0.14, -0.09], "axis_of_b_in_HSE06": "0.86 0.49 -0.14", "quadrupole_coupling_eQVzz/h_MHz": {"HSE06": 0.37, "DD-PBE0": 0.37, "r²SCAN": 0.36, "PBEsol": 0.36, "PBEsol on the mesh": 0.37}, "η_in_HSE06": 0.65}], "agreement_between_methods": {"about": "Each is against HSE06. The overlap is 1 − Σ|s − s′|/Σ(|s| + |s′|) over all atoms, and is 1 where their spins are the same. The counts and the mean are over the shells above that have a principal value of 5 MHz or more in HSE06, and the mean is of the changes' sizes, in the principal value whose axis lies nearest to that of HSE06's largest. DD-PBE0 has nearly HSE06's share of exact exchange in this host, so their agreement is little test.", "DD-PBE0": {"overlap_of_the_atoms'_spins": 0.99, "shells_with_the_same_sign_of_a": "3 of 3", "same_strongest_shell": true, "mean_change_in_the_largest_principal_value_percent": 2}, "r²SCAN": {"overlap_of_the_atoms'_spins": 0.98, "shells_with_the_same_sign_of_a": "1 of 3", "same_strongest_shell": true, "mean_change_in_the_largest_principal_value_percent": 31}, "PBEsol": {"overlap_of_the_atoms'_spins": 0.95, "shells_with_the_same_sign_of_a": "3 of 3", "same_strongest_shell": true, "mean_change_in_the_largest_principal_value_percent": 11}}, "host_crystal": {"space_group": "P6_3mc", "primitive_cell_Å": ["3.2354 0.0000 0.0000", "-1.6177 2.8020 0.0000", "0.0000 0.0000 5.2115"], "supercell_matrix": [[2, 4, -1], [1, -3, -1], [-4, -3, -1]], "nearest_image_Å": 12.4}, "run_times": ["a rough start in PBEsol or PBEsol+U, an HSE06 relaxation, and the couplings in HSE06 and then in the three other methods, and in PBEsol on a mesh, in VASP (140 atoms): 4,532 s on 32 vCPUs (Intel Xeon)."]}